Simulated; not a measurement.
{"material": "amorphous La₃₆Si₃₄Al₃₀ oxynitride with 15% N", "nominal_atomic_percent": {"Al": 11.75, "La": 14.1, "N": 9.13, "O": 51.71, "Si": 13.32}, "how_its_cells_were_made": "The learned potential PET-MAD-S 1.6 cooled 6 melts of about 99 atoms (starting temperature 3800 to 4200 K) at 85 to 91 K/ps, with its pressure corrected to DFT's, to 45% of their starting temperature, and then to 300 K in a few ps. VASP, in r²SCAN+rVV10 without spin, then relaxed each glass's atoms and volume at 0 K. Springs kept the hot anions from pairing. So fast a quench leaves more disorder than a real glass has, and the composition may really crystallise or unmix.", "cells": 6, "density": {"method": "The volume that VASP's r²SCAN+rVV10 gave after the learned potential's quench.", "known_error": "It was 4% from the measured density (root mean square) in 45 oxide glasses and dense films.", "g_per_cm3": 4.26}, "thermal_conductivity": {"method": "Calculated by the harmonic theory of Allen and Feldman, in r²SCAN+rVV10 without spin, by our plane-wave PAW DFT code. That relaxed each cell's atoms again at its volume, to 0.003 eV/Å, and found its force constants by perturbation theory, at 500 eV and Γ. They were interpolated to 4×4×4 wavevectors, with the long-ranged forces of the Born charges. A mode's diffusivity sums its couplings to the others by the heat flux, and we gave that sum's delta function a Gaussian's standard deviation of 1.2 to 1.3 meV, which is four spacings of the lower half of the modes. The modes have Bose–Einstein statistics, and the structure is frozen at every temperature. Anharmonicity, the long free paths of sound waves, any electrons' heat and a film's interfaces are left out.", "known_error": "It usually reads low, and it failed its check on films. For about 55 bulk oxide glasses at room temperature, it gave a median 0.8 of the measured value, and 0.65 to 1.1 for eight in ten. About a quarter of those were measured as diffusivities, which we multiplied by our own heat capacities. For 19 oxide and nitride films the median was 0.8 too, but that range was 0.5 to 1.6, and it predicted the changes between one laboratory's films no better than assuming none. In–Zn and In–Ga–Zn oxides read 0.45 to 0.75, and no oxide of Hf or Zr could be checked. Other temperatures are nearly unchecked, and the cold values can be much lower still, as Si₃N₄'s was at 100 K.", "numerical_tests": "In tests on three to fourteen oxide cells each, other k-points, a higher cutoff or HSE06 moved the value at 300 K by under 2%. Twice the atoms moved Al₂O₃'s by 2%, and SiO₂'s by −1 ± 8%. VASP's force constants, with our own sum, agreed within 3% in two cells.", "cautions": ["Some of these results are doubtful; see the notes after them."], "at_300_k_w_per_m_k": 0.728, "its_standard_error_over_the_cells": 0.02, "by_cell_at_300_k_w_per_m_k": {"1": 0.726, "2": 0.683, "3": 0.69, "4": 0.79, "5": 0.768, "6": 0.712}, "thermal_diffusivity_at_300_k_mm2_per_s": 0.36, "by_temperature_w_per_m_k": {"100 K": 0.37, "150 K": 0.509, "200 K": 0.607, "250 K": 0.677, "300 K": 0.728, "400 K": 0.794, "500 K": 0.833, "600 K": 0.857}, "notes_on_the_results": {"cautions": ["In cell 3, some interpolated modes away from Γ are imaginary, and are left out."]}}, "minimum_thermal_conductivity": {"method": "Cahill and Pohl's formula, for comparison, with the speeds of sound from Voigt's averages of VASP's r²SCAN+rVV10 elastic constants. For those a learned potential proposed how the ions follow a strain.", "known_error": "For about 75 oxides and nitrides, the value at 300 K was a median 1.0 times the measured one, and 0.7 to 1.6 for eight in ten. Such cells' Young's moduli average about a fifth under the measured ones, so the speeds are probably a tenth low.", "longitudinal_and_transverse_speeds_km_per_s": [5.53, 2.81], "at_300_k_w_per_m_k": 0.94, "at_high_temperature_w_per_m_k": 1.1}, "thermodynamics": {"method": "Our harmonic sums over the same r²SCAN+rVV10 modes of our DFT code, at constant volume.", "known_error": "They weren't checked against measurements. They leave out anharmonicity, expansion, the glass transition and the configurational entropy.", "heat_capacity_j_per_g_k": {"100 K": 0.195, "150 K": 0.29, "200 K": 0.366, "250 K": 0.427, "300 K": 0.475, "400 K": 0.543, "500 K": 0.585, "600 K": 0.613}, "vibrational_entropy_at_300_k_j_per_k_and_mole_of_atoms": 18.0, "zero_point_energy_mev_per_atom": 82.5}, "vibrations": {"method": "Our sums over the same harmonic r²SCAN+rVV10 modes and Allen–Feldman diffusivities of our DFT code, with the cells pooled. A participation ratio is 1 where all atoms share a mode's energy equally.", "known_error": "They weren't checked against measurements. In four cells of various glasses, VASP's wavenumbers agreed within about 5 cm⁻¹ (root mean square). So small a cell describes the lowest band poorly, and overstates a localised mode's participation ratio.", "columns": ["per cent of the modes", "their mean diffusivity in mm²/s", "per cent of the conductivity at 300 K", "their mean participation ratio at Γ", "per cent of the infrared intensity at Γ, by the Born charges of every cell"], "by_wavenumber_per_cm": {"0 to 100": [9.1, 0.573, 20.8, 0.16, 1.4], "100 to 200": [16.2, 0.412, 26.0, 0.34, 6.7], "200 to 300": [14.5, 0.36, 18.8, 0.42, 7.8], "300 to 400": [12.4, 0.351, 14.0, 0.4, 8.7], "400 to 500": [11.5, 0.33, 10.6, 0.4, 11.3], "500 to 600": [7.8, 0.244, 4.5, 0.32, 7.2], "600 to 700": [6.2, 0.154, 1.8, 0.22, 7.8], "700 to 800": [5.8, 0.137, 1.2, 0.15, 11.4], "800 to 900": [6.0, 0.121, 0.9, 0.12, 13.5], "900 to 1000": [6.3, 0.172, 1.0, 0.13, 15.4], "1000 to 1100": [3.5, 0.158, 0.4, 0.08, 6.7], "1100 to 1200": [0.7, 0.086, 0.0, 0.03, 2.0], "1200 to 1300": [0.1, 0.015, 0.0, 0.02, 0.2]}}, "dielectric_response": {"method": "Perturbation theory in r²SCAN+rVV10 by our DFT code, on a shifted 2×2×2 mesh, with the ions' part from the harmonic modes at Γ. One soft mode can dominate that part in a cell, so these are medians over every cell.", "known_error": "These weren't themselves checked against measurements. In 356 oxide cells both constants were a median 2% above those of a method in VASP, whose static constant erred by about 25% against measured oxides. That one was 1.6 to 1.8 times too high for five of nine films with much La or Zr, and only 0.4 to 0.6 of the four highest measured constants, those of Nb₂O₅, SrTa₂O₆, LaLuO₃ and a bismuth borate.", "electronic_dielectric_constant": 3.36, "static_dielectric_constant": 14.1, "mean_born_charges_e": {"Al": 2.69, "La": 3.97, "N": -2.37, "O": -2.09, "Si": 3.1}}, "run_times": ["r²SCAN+rVV10 relaxation, perturbation theory with a field and Allen–Feldman sums in our DFT code, 6 runs (97 to 102 atoms): 384 to 564 s each on 16 vCPUs (AMD EPYC)."]}